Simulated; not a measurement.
{"formula": "ScMg4Au5", "space_group": "P4/mmm", "property": "Bader charges", "method": {"name": "r²SCAN, with Bader's analysis of the density", "program": "our DFT code", "known_error": "In our tests on over 100 crystals, our DFT code's and VASP's mean charges of an element differed by 0.01 e in the median, and by about 0.3 e at most, in perchlorates, where our DFT code's match a calculation with all the electrons."}, "notes": ["A Bader charge is not an oxidation state: in a salt it's usually smaller, and in an alloy it also counts how the atoms share the space.", "Our own script averages the atoms' charges, and gives any maximum of the density on a bond between two like atoms of a non-metal or metalloid to those atoms.", "Electrons between the atoms, as in an electride, count as an atom's unless the density has a maximum there.", "The values leave out spin–orbit coupling."], "values": {"mean_charges_e": {"Sc": 1.66, "Mg": 1.62, "Au": -1.62}, "mean_basin_volumes_Å3": {"Sc": 10.6, "Mg": 5.8, "Au": 29.1}}, "structure": {"cell": {"a": 3.287, "c": 16.572}, "sites": [["Sc", "1a", 0, 0, 0], ["Mg", "2g", 0, 0, 0.2054], ["Mg", "2g", 0, 0, 0.4024], ["Au", "1d", 0.5, 0.5, 0.5], ["Au", "2h", 0.5, 0.5, 0.1038], ["Au", "2h", 0.5, 0.5, 0.3044]], "relaxed_in": "r²SCAN", "starting_structure": "a calculated one from the Alexandria database"}, "ground_state": {"method": "r²SCAN", "program": "our DFT code", "energy_above_hull_meV_per_atom": 11, "magnetic_order": "none"}, "run_times": {"this_property": ["Our DFT code, r²SCAN single point with Bader charges (10 atoms, 484 k-points): 22 s on 4 vCPUs (AMD EPYC)."]}}